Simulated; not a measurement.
{"formula": "Ba5LaO6", "space_group": "C2/m", "property": "shifts of the vibrations at Γ with pressure", "method": {"name": "harmonic modes at Γ, from force constants by perturbation theory in r²SCAN, in cells with 2% less and more volume, with the shape and atoms relaxed", "program": "The DFT code, with our own scripts for the modes and their slopes", "known_error": "In our only test on a metal, Sb, the slope was nearly twice the measured one, while in 14 insulators without moments, half of 62 measured slopes, all under 10 cm⁻¹ per GPa, were met within 0.4."}, "notes": ["A Grüneisen parameter is −d ln ν/d ln V, and a slope is that times the frequency over the bulk modulus, both at zero pressure and 0 K.", "In our tests, two codes' Grüneisen parameters differed by up to 0.15 for lines above 170 cm⁻¹, and mostly by up to 0.4 for those from 90 to 150, and none under 90 was compared. For a line near 90 cm⁻¹ that pressure softens fast, they were −5.9 and −4.4.", "In our tests on 20 non-magnetic metals in r²SCAN, 1.5 times the k-points along each axis changed the highest line's Grüneisen parameter by 3% or less in 18, and by 10 and 14% in the other two.", "The cell's angles change too, so the axes' changes needn't add up to the volume's.", "The k-points can move a metal's low modes far: in our tests a denser mesh raised one by half in one metal, and made a large imaginary one real in another."], "caution": "Some of these results are doubtful; see the notes after them.", "values": {"highest_mode_slope_cm-1_per_GPa": 5.4, "highest_mode_gruneisen_parameter": 1.17, "least_gruneisen_parameter_of_modes_from_50_cm-1": 0.9, "modes": [{"frequency_cm-1": 67, "symmetry": "Bu", "allowed_in": "infrared", "gruneisen_parameter": 2.1, "slope_cm-1_per_GPa": 1.8, "kinetic_energy_and_motion": "Ba 85%"}, {"frequency_cm-1": 73, "symmetry": "Au", "allowed_in": "infrared", "gruneisen_parameter": 2.1, "slope_cm-1_per_GPa": 1.9, "kinetic_energy_and_motion": "Ba 90%"}, {"frequency_cm-1": 79, "symmetry": "Bg", "allowed_in": "Raman", "gruneisen_parameter": 1.9, "slope_cm-1_per_GPa": 1.8, "kinetic_energy_and_motion": "Ba 100%"}, {"frequency_cm-1": 88, "symmetry": "Bu", "allowed_in": "infrared", "gruneisen_parameter": 1.9, "slope_cm-1_per_GPa": 2.0, "kinetic_energy_and_motion": "Ba 81%, La 18%"}, {"frequency_cm-1": 88, "symmetry": "Bu", "allowed_in": "infrared", "gruneisen_parameter": 1.7, "slope_cm-1_per_GPa": 1.9, "kinetic_energy_and_motion": "Ba 86%"}, {"frequency_cm-1": 91, "symmetry": "Bg", "allowed_in": "Raman", "gruneisen_parameter": 1.3, "slope_cm-1_per_GPa": 1.5, "kinetic_energy_and_motion": "Ba 100%"}, {"frequency_cm-1": 104, "symmetry": "Au", "allowed_in": "infrared", "gruneisen_parameter": 1.6, "slope_cm-1_per_GPa": 2.1, "kinetic_energy_and_motion": "Ba 91%"}, {"frequency_cm-1": 106, "symmetry": "Ag", "allowed_in": "Raman", "gruneisen_parameter": 1.4, "slope_cm-1_per_GPa": 1.9, "kinetic_energy_and_motion": "Ba 100%"}, {"frequency_cm-1": 116, "symmetry": "Bg", "allowed_in": "Raman", "gruneisen_parameter": 0.9, "slope_cm-1_per_GPa": 1.3, "kinetic_energy_and_motion": "Ba 98%"}, {"frequency_cm-1": 116, "symmetry": "Bu", "allowed_in": "infrared", "gruneisen_parameter": 2.0, "slope_cm-1_per_GPa": 3.0, "kinetic_energy_and_motion": "Ba 75%, La 23%"}, {"frequency_cm-1": 126, "symmetry": "Ag", "allowed_in": "Raman", "gruneisen_parameter": 1.5, "slope_cm-1_per_GPa": 2.3, "kinetic_energy_and_motion": "Ba 99%"}, {"frequency_cm-1": 129, "symmetry": "Bg", "allowed_in": "Raman", "gruneisen_parameter": 1.4, "slope_cm-1_per_GPa": 2.2, "kinetic_energy_and_motion": "Ba 99%"}, {"frequency_cm-1": 142, "symmetry": "Au", "allowed_in": "infrared", "gruneisen_parameter": 1.5, "slope_cm-1_per_GPa": 2.6, "kinetic_energy_and_motion": "La 53%, Ba 39%; shifts LaO₆ groups"}, {"frequency_cm-1": 148, "symmetry": "Bu", "allowed_in": "infrared", "gruneisen_parameter": 1.6, "slope_cm-1_per_GPa": 2.9, "kinetic_energy_and_motion": "La 48%, Ba 46%"}, {"frequency_cm-1": 167, "symmetry": "Bu", "allowed_in": "infrared", "gruneisen_parameter": 1.8, "slope_cm-1_per_GPa": 3.6, "kinetic_energy_and_motion": "Ba 54%, O 24%, La 21%"}, {"frequency_cm-1": 187, "symmetry": "Bu", "allowed_in": "infrared", "gruneisen_parameter": 2.01, "slope_cm-1_per_GPa": 4.7, "kinetic_energy_and_motion": "O 83%; stretches La–O antisymmetrically"}, {"frequency_cm-1": 190, "symmetry": "Au", "allowed_in": "infrared", "gruneisen_parameter": 2.64, "slope_cm-1_per_GPa": 6.2, "kinetic_energy_and_motion": "O 85%; stretches La–O antisymmetrically"}, {"frequency_cm-1": 196, "symmetry": "Bu", "allowed_in": "infrared", "gruneisen_parameter": 2.3, "slope_cm-1_per_GPa": 5.6, "kinetic_energy_and_motion": "O 72%, La 17%; stretches La–O antisymmetrically"}, {"frequency_cm-1": 204, "symmetry": "Bg", "allowed_in": "Raman", "gruneisen_parameter": 2.33, "slope_cm-1_per_GPa": 5.9, "kinetic_energy_and_motion": "O 98%; turns LaO₆ groups"}, {"frequency_cm-1": 224, "symmetry": "Bg", "allowed_in": "Raman", "gruneisen_parameter": 1.34, "slope_cm-1_per_GPa": 3.7, "kinetic_energy_and_motion": "O 100%; bends LaO₆ groups"}, {"frequency_cm-1": 227, "symmetry": "Au", "allowed_in": "infrared", "gruneisen_parameter": 1.66, "slope_cm-1_per_GPa": 4.7, "kinetic_energy_and_motion": "O 96%; bends LaO₆ groups"}, {"frequency_cm-1": 228, "symmetry": "Ag", "allowed_in": "Raman", "gruneisen_parameter": 1.74, "slope_cm-1_per_GPa": 4.9, "kinetic_energy_and_motion": "O 100%; stretches La–O antisymmetrically"}, {"frequency_cm-1": 229, "symmetry": "Bu", "allowed_in": "infrared", "gruneisen_parameter": 1.26, "slope_cm-1_per_GPa": 3.6, "kinetic_energy_and_motion": "O 92%; bends LaO₆ groups"}, {"frequency_cm-1": 232, "symmetry": "Bu", "allowed_in": "infrared", "gruneisen_parameter": 1.19, "slope_cm-1_per_GPa": 3.4, "kinetic_energy_and_motion": "O 96%; bends LaO₆ groups"}, {"frequency_cm-1": 234, "symmetry": "Bg", "allowed_in": "Raman", "gruneisen_parameter": 2.01, "slope_cm-1_per_GPa": 5.8, "kinetic_energy_and_motion": "O 99%; turns LaO₆ groups"}, {"frequency_cm-1": 240, "symmetry": "Bu", "allowed_in": "infrared", "gruneisen_parameter": 1.68, "slope_cm-1_per_GPa": 5.0, "kinetic_energy_and_motion": "O 99%; bends LaO₆ groups"}, {"frequency_cm-1": 242, "symmetry": "Ag", "allowed_in": "Raman", "gruneisen_parameter": 1.88, "slope_cm-1_per_GPa": 5.6, "kinetic_energy_and_motion": "O 100%; turns LaO₆ groups"}, {"frequency_cm-1": 248, "symmetry": "Bg", "allowed_in": "Raman", "gruneisen_parameter": 1.9, "slope_cm-1_per_GPa": 5.8, "kinetic_energy_and_motion": "O 100%"}, {"frequency_cm-1": 286, "symmetry": "Au", "allowed_in": "infrared", "gruneisen_parameter": 1.8, "slope_cm-1_per_GPa": 6.4, "kinetic_energy_and_motion": "O 100%; bends LaO₆ groups"}, {"frequency_cm-1": 298, "symmetry": "Ag", "allowed_in": "Raman", "gruneisen_parameter": 1.32, "slope_cm-1_per_GPa": 4.9, "kinetic_energy_and_motion": "O 100%; bends LaO₆ groups"}, {"frequency_cm-1": 303, "symmetry": "Au", "allowed_in": "infrared", "gruneisen_parameter": 1.43, "slope_cm-1_per_GPa": 5.4, "kinetic_energy_and_motion": "O 99%; bends LaO₆ groups"}, {"frequency_cm-1": 346, "symmetry": "Ag", "allowed_in": "Raman", "gruneisen_parameter": 1.11, "slope_cm-1_per_GPa": 4.8, "kinetic_energy_and_motion": "O 100%; bends LaO₆ groups"}, {"frequency_cm-1": 369, "symmetry": "Ag", "allowed_in": "Raman", "gruneisen_parameter": 1.17, "slope_cm-1_per_GPa": 5.4, "kinetic_energy_and_motion": "O 100%; stretches La–O symmetrically"}], "bulk_modulus_GPa": 81, "percent_change_of_axes_for_1_percent_of_volume": {"a": 0.32, "b": 0.35, "c": 0.33}}, "structure": {"cell": {"a": 6.696, "b": 11.609, "c": 6.677, "beta": 109.42}, "sites": [["Ba", "2a", 0, 0, 0], ["Ba", "4g", 0, 0.3332, 0], ["Ba", "4h", 0, 0.1669, 0.5], ["La", "2d", 0, 0.5, 0.5], ["O", "4i", 0.2747, 0, 0.7366], ["O", "8j", 0.229, 0.3484, 0.7311]], "relaxed_in": "r²SCAN", "starting_structure": "a guess, made by putting other elements into another crystal's structure, and relaxing or resizing it with learned potentials"}, "ground_state": {"method": "r²SCAN", "program": "dft", "energy_above_hull_meV_per_atom": 8, "magnetic_order": "none"}, "notes_on_the_results": {"notes": ["If it's really a metal, free electrons largely hide the infrared lines.", "A separate calculation of its harmonic spectrum, by frozen waves, found no imaginary mode at its own wavevectors.", "The remaining notes are on the crystal's structure and ground state.", "The ground state's Fermi level lies about 0.7 eV above a gap of about 2.4 eV, with 1 electron between them for every 12 atoms."]}, "run_times": {"this_property": ["r²SCAN relaxation in a fixed cell, 7 runs (12 atoms, 420 k-points): from 20 s (2 steps) to 1.8 min (3 steps) on 16 vCPUs (Intel Xeon), summing to 4.6 min.", "r²SCAN DFPT Γ-point phonons with their ground state, 3 runs (12 atoms, 420 k-points): 26 to 32 min each on 16 vCPUs (Intel Xeon), summing to 85 min.", "Together these used 24 vCPU-hours."]}}